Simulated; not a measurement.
{"formula": "CaMg14CoO16", "space_group": "Pmmm", "property": "altermagnetism and spin splitting", "method": {"name": "r²SCAN+U (U = 2.3 eV on Co)", "program": "dft", "known_error": "Its classing of a given order agreed with a second analysis for all 137 antiferromagnets in our tests, so it is as sure as the calculated order and structure."}, "notes": ["The remaining notes are on the crystal's structure and ground state.", "In our tests on oxides, the gap in r²SCAN with a U missed measured ones by 0.5 eV on average, and was about as often too wide as too narrow.", "r²SCAN+U can choose the wrong magnetic order, or give one to a crystal that really has none."], "values": {"is_altermagnet": false, "largest_spin_moment_within_a_sphere_μB": 2.55}, "structure": {"cell": {"a": 4.274, "b": 8.489, "c": 8.508}, "sites": [["Ca", "1a", 0, 0, 0], ["Mg", "1c", 0, 0, 0.5], ["Mg", "1g", 0, 0.5, 0.5], ["Mg", "2o", 0.5, 0.256, 0], ["Mg", "2p", 0.5, 0.251, 0.5], ["Mg", "2s", 0.5, 0, 0.2558], ["Mg", "2t", 0.5, 0.5, 0.2503], ["Mg", "4u", 0, 0.2537, 0.2537], ["Co", "1e", 0, 0.5, 0], ["O", "1b", 0.5, 0, 0], ["O", "1d", 0.5, 0, 0.5], ["O", "1f", 0.5, 0.5, 0], ["O", "1h", 0.5, 0.5, 0.5], ["O", "2m", 0, 0.2619, 0], ["O", "2n", 0, 0.252, 0.5], ["O", "2q", 0, 0, 0.2637], ["O", "2r", 0, 0.5, 0.2567], ["O", "4v", 0.5, 0.2503, 0.2495]], "relaxed_in": "r²SCAN+U (U = 2.3 eV on Co)", "starting_structure": "a calculated one from the Materials Project"}, "ground_state": {"method": "r²SCAN+U", "program": "dft", "energy_above_hull_meV_per_atom": 37, "magnetic_order": "antiferromagnetic"}, "notes_on_the_results": {"notes": ["In the calculated order, spins are opposed in all of the Co–Co pairs at 4.27 Å. The real crystal's pattern can be another.", "It isn't an altermagnet, since a translation takes one spin's atoms to the other's, which makes the two spins' bands the same at every k-point. None of the orders that were searched is one."]}}